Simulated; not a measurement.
{"title": "A matched pair for the selective deposition of HfO₂: HfCl₄, with BuSH as the inhibitor, on oxidised Ru and on SiO₂", "precursor": "HfCl₄ [hafnium tetrachloride]", "inhibitor": "BuSH [butanethiol]", "co-reactant": "H₂O [water]", "series": ["Selective deposition: HfCl₄ [hafnium tetrachloride], after BuSH [butanethiol], on two surfaces. The first is each member in turn, and the second is amorphous SiO₂ with 4.1 OH per nm²", "Selective deposition: HfCl₄ [hafnium tetrachloride], after each inhibitor, on two surfaces. The first is a disordered RuO₂ layer on Ru(0001), with 3.8 OH per nm² (a model of ruthenium's native oxide), and the second is amorphous SiO₂ with 4.1 OH per nm²"], "method": "Plane-wave PAW DFT, on periodic slabs. Learned potentials quenched any glass and proposed the poses and paths, and r²SCAN+rVV10 refined the lowest, so it gives the structures, bond lengths and charges. The other functionals' energies are single points on those structures, with hybrids only where the slab has a gap. A lower pose or path may exist, and only a few sorts of first reaction were searched. On a layer those were up to three sorts at what is left of the surface, and one attack on the inhibitor.", "known_errors": "Such calculations failed our test of whether they predict a measured selectivity. A kinetic rule, which we fixed beforehand, turned their energies into a call of growth on one surface, on the other, or with no selectivity. It was right for 22 of 50 published cases (44%), where always saying “no selectivity” is right for 25. Of the 25 selective cases it got 6 and had 3 backwards, and it called 9 of the other 25 selective. Where all the functionals agreed it was right for 19 of 38. On 24 further cases it got 11, as does that same guess. This tests the slabs, the energies and that rule together, and says nothing of any one energy's accuracy. The simpler comparisons of rates that are given here weren't tested themselves, and neither they nor the methods' agreement should be read as a forecast of whether or where a film grows. Each surface is one small, ideal patch, which is taken to stay as it is. A rate is that of the most reactive site that was found, however scarce, so a face with few such sites can seem as reactive as one with many. Steps, grain boundaries, dirt, later reactions, the precursor's decomposition in the gas and the growth of nuclei are left out, so a ratio of first steps' rates isn't a film's selectivity. This method's transition states missed our check against measurements: r²SCAN+rVV10 put 18 of 19, mostly of small molecules on silicon and metals, lower against the gas than experiments do, and was off by 0.38 eV on average (76% of their mean size, or 3.7 decades in a rate at 250 °C), and rev-vdW-DF2 by 0.30 eV (59%). A second check judged r²SCAN+rVV10's mean errors by pass marks that we fixed beforehand. Its measurements are mostly of small molecules, and its desorptions mostly of weakly bound ones, near 200 K. The 55 free-energy barriers to desorption from metals were 22% off, mostly too high, which passes, but is no better than guessing one value for all (rev-vdW-DF2 was 30% off, mostly too low, and misses). Without Au and Ag r²SCAN+rVV10's error is 32%, which would miss. The 31 on bare oxides and graphite were 18% off, which passes (rev-vdW-DF2 was 29% off, and misses). The 20 prefactors of desorption were 1.5 decades off, mostly too high, which only just passes, but is no better than guessing one value for all. The 16 free-energy barriers to a first reaction on metals were 26% off, mostly too low, which misses (rev-vdW-DF2 was 26% off, mostly too low, and misses). The 14 free-energy barriers to a layer's decomposition on metals were 51% off, mostly too high, which misses, and is no better than guessing one value for all (rev-vdW-DF2 was 50% off, and misses). The worst was four times too high, in a perfect layer that left its fragments no free site, and 3 more layers gave no value. The 10 chances that a precursor reacts at a collision were 4.2 decades off, too high in 8, which misses, and is no better than guessing one value for all (rev-vdW-DF2 was 4.0 decades off, too high in 8, and misses). About half of those references are our estimates from the dose that saturates a face, whereas the calculation is for its best site. The 12 chances that H₂ or CH₄ reacts at a collision with a metal were 1.6 decades off, too high in 12, which passes (rev-vdW-DF2 was 1.0 decades off, too high in 10, and passes). The 43 full layers' densities were 27% off, which misses. On metals the outcome was right for 42 of 43 molecules that react on heating, and 18 of 27 that leave whole, which misses. Another 5 of its slowest cases hadn't ended. No rate was checked for a precursor of Mo, Ru or Hf, on a native oxide, or for any precursor on a layer. The SiO₂ slab isn't in its lowest form. The values here count from the slab as it was prepared, unless they say otherwise.", "definitions": "Energies are electronic ones, in eV, with no zero-point term. A binding energy, a top and a reaction energy count from the surface and the molecule apart, and are negative where they lie lower. A reaction's top is its highest saddle, or what stands in for one, and its products may lie higher still. Its barrier is that top above the whole molecule's bound state, as it's given. No barrier was searched between that state and the gas or a path's start, so the desorption barrier is taken as the binding's size. A reaction's values are those of the site where its path was followed, and its product may lie lower at another. A table of the fastest reaction's rates takes each method's own fastest at each temperature. But on a layer each reaction's way in from the gas was followed too, and gives the top where it's the harder step. A layer's loss counts from the intact layer, with any co-reactant apart. It's that of one of the better-held molecules, so a weaker one may go sooner, and the last ones later. A method that has no value for it is given r²SCAN+rVV10's in the fates. Those and the uptakes are a freshly dosed layer's, before any co-reactant. A star marks what is bound to the surface, and ·H a molecule or ligand that has taken up a hydrogen.", "rates": {"about": "Rates are by transition-state theory, from each named method's energies on r²SCAN+rVV10's structures, with a value for each temperature. The spread is the range of the methods' logarithms. rev-vdW-DF2 and optB88-vdW are close kin, so their agreement shows little. Gases are ideal, with their translation, rigid rotation, symmetry number and spin. Calculated vibrations are r²SCAN+rVV10's harmonic ones, of the whole molecule and of the surface's light atoms that it engages. A small imaginary one counts as real, and any under 50 cm⁻¹ is raised to that. Estimated vibrations come from a rule of ours, which turns a gas's rigid motions into soft vibrations and is fitted to calculated ones, so their prefactors are only typical ones. On 919 calculated states, most of them outside that fit, it misses the free energy's thermal part by 12% on average (about 13-fold in a rate at 280 °C), and by far more with bulky ligands, so it's shifted to match a like calculated state where there is one. Every site is taken to cover 0.2 nm², to match the calculated one, to ignore its neighbours and to trap each molecule that strikes it while it's empty. Desorption follows from that by detailed balance. “At once” marks a constant over kT/h, about 10¹³ s⁻¹, where this theory fails and no spread is given. A reaction's rate is how fast an unreacted site is converted for good, if that were its only reaction. A product can fall back until its by-product leaves, or until a further step uses it up, which is assumed to take a second. Only the time that a site spends unreacted is counted, so a rate can exceed that step's. A layer's group that leaves as a molecule counts as lost only once it's in the gas. The rate includes the wait for a molecule, so it can't exceed the collisions, and methods that all reach that limit may still differ on the barrier. Tunnelling, other conformers and a weakly bound molecule's free gliding are left out, so the spread isn't the whole error. These are single steps on an ideal face, and not rates of growth.", "celsius": [150, 250, 350], "pressures_Pa": {"precursor": 10, "inhibitor": 100, "co-reactant": 100}}, "surfaces": {"oxidised Ru": {"is": "a disordered RuO₂ layer on Ru(0001), with 3.8 OH per nm² (a model of ruthenium's native oxide)", "note": "This is one patch of 1.6 nm², whose sites differ from each other and from other patches', and it has many forms of much the same energy. Its thickness and oxygen content were set, and not calculated. In r²SCAN+rVV10 some of its Ru have weak moments, which weren't checked against a measurement.", "work_function_eV": {"r²SCAN+rVV10": 5.54}}, "SiO₂": {"is": "amorphous SiO₂ with 4.1 OH per nm²", "note": "This is one patch of 1.5 nm² of one glass, whose sites differ from each other and from other patches'. It has strained small rings, and hollows about 5 Å deep.", "slab's_band_edges_from_the_vacuum_eV": {"r²SCAN+rVV10": {"highest_filled": -8.15, "lowest_empty": -1.93}, "HSE06-D3(BJ)": {"highest_filled": -9.09, "lowest_empty": -1.75}}}}, "precursor_on_the_clean_surfaces": {"SiO₂": {"cell": "1.45 nm², 101 atoms before the gas, 1×1 k-points and 540 eV", "whole_molecule": {"held_by": "2 bonds between its Hf and the face's O and 2 hydrogen bonds between its Cl and the face's H", "shortest_distances_Å": {"its Hf to the face's O": 2.32, "its Cl to the face's H": 2.36}, "its_most_stretched_bond": "Hf–Cl, by 6%", "bader_charge_of_the_bound_molecule_e": -0.04, "binding_energy_eV": {"r²SCAN+rVV10": -1.32, "rev-vdW-DF2": -1.03, "optB88-vdW": -1.28, "HSE06-D3(BJ)": -1.36, "ωB97M-V": -1.44, "spread": "0.41 eV (31%)"}, "vibrations": "calculated", "desorption": {"log10_prefactor_per_second_at_250_C": 17.4, "log10_rate_constant_per_second": {"r²SCAN+rVV10": [3.0, 5.7, 7.6], "rev-vdW-DF2": [6.4, 8.5, 9.9], "optB88-vdW": [3.5, 6.2, 8.0], "HSE06-D3(BJ)": [2.5, 5.4, 7.3], "ωB97M-V": [1.6, 4.6, 6.7], "spread": [4.8, 3.9, 3.2]}}}, "fastest_reaction_by_r²SCAN+rVV10_at_250_C": {"equation": "O–H* + HfCl₄ → O–HfCl₃* + HCl", "sort": "exchange of its Cl with the face's O–H", "lengths_at_its_top_Å": {"O–H, parting": 1.39, "H–Cl, forming": 1.43, "Hf–O, forming": 2.1}, "reaction_energy_with_the_by_product_in_the_gas_eV": {"r²SCAN+rVV10": -0.56, "rev-vdW-DF2": -0.43, "optB88-vdW": -0.59, "HSE06-D3(BJ)": -0.66, "ωB97M-V": -0.67, "spread": "0.24 eV (43%)"}, "desorption_barrier_of_the_by_product_eV": {"r²SCAN+rVV10": 0.5, "rev-vdW-DF2": 0.4, "optB88-vdW": 0.49, "HSE06-D3(BJ)": 0.43, "ωB97M-V": 0.49, "spread": "0.10 eV (20%)"}, "vibrations": "calculated", "log10_prefactor_per_second_at_250_C": 12.5}}}, "inhibitor_on_the_clean_surfaces": {"oxidised Ru": {"cell": "1.57 nm², 132 atoms before the gas, 1×1 k-points and 540 eV", "whole_molecule": {"held_by": "1 bond between its S and the face's Ru, 1 hydrogen bond between its H and the face's O and 1 hydrogen bond between its S and the face's H", "shortest_distances_Å": {"its S to the face's Ru": 2.47, "its H to the face's O": 1.93, "its S to the face's H": 2.46}, "bader_charge_of_the_bound_molecule_e": 0.3, "binding_energy_eV": {"r²SCAN+rVV10": -1.75, "rev-vdW-DF2": -1.49, "optB88-vdW": -1.65, "spread": "0.26 eV (15%)"}, "vibrations": "calculated", "desorption": {"log10_prefactor_per_second_at_250_C": 18.8, "log10_rate_constant_per_second": {"r²SCAN+rVV10": [-0.8, 3.0, 5.5], "rev-vdW-DF2": [2.4, 5.5, 7.6], "optB88-vdW": [0.4, 3.9, 6.3], "spread": [3.2, 2.5, 2.1]}}}, "fastest_reaction_by_r²SCAN+rVV10_at_250_C": {"equation": "OH* + BuSH → SBu* + H₂O", "sort": "condensation of its S–H with the face's O–H group", "lengths_at_its_top_Å": {"S–H, parting": 1.46, "H–O, forming": 1.47, "Ru–S, forming": 2.61}, "desorption_barrier_of_the_by_product_eV": {"r²SCAN+rVV10": 1.09, "rev-vdW-DF2": 1.03, "optB88-vdW": 1.05, "spread": "0.06 eV (6%)"}, "vibrations": "calculated", "log10_prefactor_per_second_at_250_C": 12.9}, "other_reactions": [{"equation": "BuSH → SBu* + H*, by S–H scission", "notes_on_the_results": {"doubts": ["At 250 °C its product mostly falls back."]}}]}, "SiO₂": {"cell": "1.45 nm², 101 atoms before the gas, 1×1 k-points and 540 eV", "whole_molecule": {"held_by": "2 hydrogen bonds between its S and the face's H", "shortest_distances_Å": {"its S to the face's H": 2.17}, "bader_charge_of_the_bound_molecule_e": 0.09, "binding_energy_eV": {"r²SCAN+rVV10": -0.94, "rev-vdW-DF2": -0.9, "optB88-vdW": -1.14, "HSE06-D3(BJ)": -1.03, "ωB97M-V": -0.94, "spread": "0.24 eV (26%)"}, "vibrations": "calculated", "desorption": {"log10_prefactor_per_second_at_250_C": 17.4, "log10_rate_constant_per_second": {"r²SCAN+rVV10": [7.6, 9.5, 10.8], "rev-vdW-DF2": [8.1, 9.9, 11.1], "optB88-vdW": [5.2, 7.5, 9.1], "HSE06-D3(BJ)": [6.5, 8.6, 10.0], "ωB97M-V": [7.6, 9.5, 10.8], "spread": [2.9, 2.4, 2.0]}}}, "fastest_reaction_by_r²SCAN+rVV10_at_250_C": {"equation": "OH* + BuSH → SBu* + H₂O", "sort": "condensation of its S–H with the face's O–H group", "lengths_at_its_top_Å": {"S–H, parting": 1.68, "Si–O, parting": 1.74, "H–O, forming": 1.16, "Si–S, forming": 2.47}, "desorption_barrier_of_the_by_product_eV": {"r²SCAN+rVV10": 0.2, "rev-vdW-DF2": 0.06, "optB88-vdW": 0.13, "HSE06-D3(BJ)": 0.06, "ωB97M-V": 0.17, "spread": "0.14 eV (70%)"}, "vibrations": "calculated", "log10_prefactor_per_second_at_250_C": 11.9}, "other_reactions": [{"equation": "BuSH → SBu* + H*, by S–H scission, opening one of the face's Si–O bonds", "notes_on_the_results": {"doubts": ["At 250 °C its product mostly falls back.", "A path with a saddle 0.12 eV lower was passed over, for its poorer product or its other stages."]}}]}}, "inhibitor_layers": {"oxidised Ru": {"form": "a layer of C₄H₉S from BuSH, held by S–Ru bonds, in place of some of the face's OH (BuSH + OH* → C₄H₉S* + H₂O)", "doubts": ["Some of these results are doubtful; see the notes after them."], "molecules_in_the_cell": 6, "molecules_per_nm2": 3.8, "height_Å": 4.7, "bonds_to_the_face": {"S–Ru": {"for_each_molecule": 2.0, "mean_Å": 2.36}}, "share_of_the_face_hidden_from_above": 0.94, "widest_opening_from_above_Å": 1.3, "widest_opening_with_one_missing_Å": 3.0, "energy_of_adding_the_first_eV": {"r²SCAN+rVV10": -1.6, "rev-vdW-DF2": -1.51, "optB88-vdW": -1.59, "spread": "0.09 eV (6%)"}, "loss_by_heat": {"equation": "C₄H₉S* → C₄H₈ + S* + H*", "doubts": ["Some of these results are doubtful; see the notes after them."], "reaction_energy_with_the_by_product_in_the_gas_eV": {"r²SCAN+rVV10": 1.65, "rev-vdW-DF2": 1.57, "optB88-vdW": 1.73, "spread": "0.16 eV (10%)"}, "vibrations": "calculated", "log10_rate_per_molecule_per_second": {"r²SCAN+rVV10": [-4.0, -0.7, 1.5], "rev-vdW-DF2": [-4.9, -1.4, 0.9], "optB88-vdW": [-4.5, -1.1, 1.2], "spread": [0.9, 0.7, 0.6]}, "notes_on_the_results": {"doubts": ["The layer is crowded, in that its weakest molecule gains 0.7 eV less than a lone one in r²SCAN+rVV10. Any one molecule's loss can relieve that, so a fast loss may only thin the layer."]}}, "loss_by_H₂O": {"equation": "C₄H₉S* + H₂O → BuSH + OH*", "doubts": ["Some of these results are doubtful; see the notes after them."], "reaction_energy_with_the_by_product_in_the_gas_eV": {"r²SCAN+rVV10": 1.62, "rev-vdW-DF2": 1.56, "optB88-vdW": 1.68, "spread": "0.12 eV (7%)"}, "vibrations": "calculated", "log10_rate_per_molecule_per_second": {"r²SCAN+rVV10": [-10.9, -7.5, -5.6], "rev-vdW-DF2": [-11.4, -8.8, -7.1], "optB88-vdW": [-11.6, -8.2, -6.2], "spread": [0.7, 1.3, 1.5]}, "notes_on_the_results": {"doubts": ["A stretch of its way has no located saddle, and a higher one may lie there.", "The layer is crowded, in that its weakest molecule gains 0.7 eV less than a lone one in r²SCAN+rVV10. Any one molecule's loss can relieve that, so a fast loss may only thin the layer.", "This is of H₂O's binding. The program warned of the electronic state or energy of the bound molecule (changed order)."]}}, "notes_on_the_results": {"doubts": ["Its first molecule's energy is -1.60 eV in r²SCAN+rVV10, where the separate calculation of its reactions on the clean face gave -1.05, at another site or in another pose or cell.", "The program warned of the cell with 4 molecules (changed order).", "The program warned of the cell with 5 molecules (changed order).", "The program warned of the cell with 6 molecules (changed order, unconfirmed state)."]}}, "SiO₂": {"form": "a layer of C₄H₉S from BuSH, held by S–Si bonds, in place of some of the face's OH (BuSH + OH* → C₄H₉S* + H₂O)", "molecules_in_the_cell": 5, "molecules_per_nm2": 3.4, "height_Å": 3.5, "bonds_to_the_face": {"S–Si": {"for_each_molecule": 1.0, "mean_Å": 2.11}}, "share_of_the_face_hidden_from_above": 0.94, "widest_opening_from_above_Å": 1.6, "widest_opening_with_one_missing_Å": 2.4, "face's_protons_left_in_the_cell": {"O–H": 1}, "energy_of_adding_the_first_eV": {"r²SCAN+rVV10": 0.24, "rev-vdW-DF2": 0.19, "optB88-vdW": 0.06, "HSE06-D3(BJ)": 0.06, "ωB97M-V": 0.2, "spread": "0.18 eV (75%)"}, "notes_on_the_results": {"doubts": ["By r²SCAN+rVV10 this form wouldn't be taken up in 100 s at 100 Pa and then stay for a second, between 100 and 300 °C, so the layer may not form.", "At 200 °C, with the inhibitor at 100 Pa and what it gives off at 0.1 Pa, this layer's free energy is about 1.7 eV a cell above that of the clean face, by r²SCAN+rVV10 and a lone molecule's thermal terms. So it would fill only with more of the inhibitor, or less of that gas."]}}}, "precursor_on_a_full_layer": {"oxidised Ru": {"note": "These take the layer as given, though r²SCAN+rVV10 doesn't show it to stay at 350 °C.", "cell": "1.57 nm², with 204 atoms in the slab and its layer, 1×1 k-points and a cutoff of 540 eV", "doubts": ["Some of these results are doubtful; see the notes after them."], "not_searched": ["The layer leaves no site for exchange of its Cl with the face's O–H.", "The products of scission of its Hf–Cl bond didn't keep their bonds as DFT relaxed them."], "whole_molecule": {"held_by": "bonding of its Hf to the face's O and bonding of its Cl to the face's Ru", "shortest_distances_Å": {"its Cl to the face's Ru": 2.37, "its Hf to the face's O": 2.11}, "height_of_its_Hf_above_the_undisturbed_layer's_highest_heavy_atom_Å": -4.4, "bader_charge_of_the_bound_molecule_e": 0.11, "binding_energy_eV": {"r²SCAN+rVV10": -1.42, "rev-vdW-DF2": -1.07, "optB88-vdW": -1.3, "spread": "0.35 eV (25%)"}, "vibrations": "estimated", "desorption": {"log10_prefactor_per_second_at_250_C": 18.7, "log10_rate_constant_per_second": {"r²SCAN+rVV10": [2.9, 5.9, 8.0], "rev-vdW-DF2": [7.1, 9.3, 10.8], "optB88-vdW": [4.2, 7.0, 8.9], "spread": [4.2, 3.4, 2.8]}}}, "notes_on_the_results": {"doubts": ["Other bonds changed too, or an inhibitor was pushed up, and the energies include that."]}}, "SiO₂": "It wasn't calculated, since this layer isn't shown to stay at any of these temperatures, by any of the methods."}, "precursor_on_a_layer_with_one_molecule_missing": {"oxidised Ru": {"note": "These take the layer as given, though r²SCAN+rVV10 doesn't show it to stay at 350 °C.", "cell": "1.57 nm², with 192 atoms in the slab and its layer, 1×1 k-points and a cutoff of 540 eV", "doubts": ["Some of these results are doubtful; see the notes after them."], "not_searched": ["The products of scission of its Hf–Cl bond didn't keep their bonds as DFT relaxed them."], "whole_molecule": {"held_by": "bonding of its Hf to the face's O, bonding of its Cl to the face's Ru and hydrogen bonding of its Cl to the face's H", "shortest_distances_Å": {"its Cl to the face's Ru": 2.52, "its Hf to the face's O": 2.05}, "height_of_its_Hf_above_the_undisturbed_layer's_highest_heavy_atom_Å": -2.1, "bader_charge_of_the_bound_molecule_e": -0.05, "binding_energy_eV": {"r²SCAN+rVV10": -1.76, "rev-vdW-DF2": -1.41, "optB88-vdW": -1.58, "spread": "0.35 eV (20%)"}, "vibrations": "estimated", "desorption": {"log10_prefactor_per_second_at_250_C": 18.7, "log10_rate_constant_per_second": {"r²SCAN+rVV10": [-1.1, 2.7, 5.2], "rev-vdW-DF2": [3.0, 6.0, 8.0], "optB88-vdW": [0.9, 4.4, 6.7], "spread": [4.1, 3.3, 2.8]}}}, "fastest_reaction_by_r²SCAN+rVV10_at_250_C": {"equation": "O–H* + HfCl₄ → O–HfCl₃* + HCl", "doubts": ["Some of these results are doubtful; see the notes after them."], "sort": "exchange of its Cl with the face's O–H", "lengths_at_its_top_Å": {"O–H, parting": 1.48, "H–Cl, forming": 1.39, "Hf–O, forming": 1.95}, "reaction_energy_with_the_by_product_in_the_gas_eV": {"r²SCAN+rVV10": -0.58, "rev-vdW-DF2": -0.53, "optB88-vdW": -0.66, "spread": "0.13 eV (22%)"}, "desorption_barrier_of_the_by_product_eV": {"r²SCAN+rVV10": 0.32, "rev-vdW-DF2": 0.17, "optB88-vdW": 0.19, "spread": "0.15 eV (47%)"}, "vibrations": "estimated", "log10_prefactor_per_second_at_250_C": 13.1, "notes_on_the_results": {"doubts": ["The search met a form of the layer that lies 0.21 eV below the one that it was given, and its energies count from that.", "Other bonds changed too, or an inhibitor was pushed up, and the energies include that."]}}, "notes_on_the_results": {"doubts": ["The search met a form of the layer that lies 0.21 eV below the one that it was given, and its energies count from that.", "Other bonds changed too, or an inhibitor was pushed up, and the energies include that."]}}, "SiO₂": "It wasn't calculated, since this layer isn't shown to stay at any of these temperatures, by any of the methods."}, "run_times": {"about": "Measured hours of all the calculations that this pair draws on, most of which other records share. A card is a GPU.", "programs": ["dft", "dft", "PET-MAD-S 1.6.0", "PET-OMat-S 1.0.0", "dft-python", "dft-python", "simple-dftd3 1.7"], "r²SCAN+rVV10": {"core_hours": 5803.86, "card_hours": 5.41}, "rev-vdW-DF2": {"core_hours": 426.11}, "optB88-vdW": {"core_hours": 494.81}, "HSE06-D3(BJ)": {"core_hours": 0.25, "card_hours": 0.11}, "ωB97M-V": {"core_hours": 0.73, "card_hours": 0.2}, "searches, and other runs": {"core_hours": 2630.79, "card_hours": 0.2}}}